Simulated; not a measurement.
{"formula": "V2Se3", "space_group": "C2/m", "property": "band gap", "method": {"name": "HSE06, without phonons or spin–orbit coupling", "program": "dft", "known_error": "In our tests on 44 magnetic insulators of 3d metals, HSE06 missed the measured gap, mostly an edge of absorption, by 0.7 eV on average, and was usually too wide."}, "notes": ["Whether the gap is direct is judged in the zone of the magnetic cell, which is twice as large as the crystal's primitive cell and folds its bands.", "HSE06 can open a false gap in a magnetic chalcogenide, pnictide or intermetallic compound of V, Cr, Fe, Co or Ni that is really a metal, or make a real gap far too wide: in one of our tests three times the measured one.", "The remaining notes are on the crystal's structure and ground state.", "r²SCAN+rVV10 can choose the wrong magnetic order, or give one to a crystal that really has none."], "caution": "The crystal's structure or ground state is in some doubt; see the notes after the results.", "structure": {"cell": {"a": 13.128, "b": 3.243, "c": 11.438, "beta": 123.93}, "sites": [["V", "4i", 0.0824, 0, 0.1363], ["V", "4i", 0.2584, 0, 0.6038], ["Se", "4i", 0.0831, 0, 0.356], ["Se", "4i", 0.3103, 0, 0.2938], ["Se", "4i", 0.398, 0, 0.0257]], "relaxed_in": "r²SCAN+rVV10", "starting_structure": "a calculated one, made by putting other elements into a structure from the Materials Project or the Crystallography Open Database and relaxing it with the learned potential PET-OMat"}, "values": {"band_gap_eV": 0.31, "gap_type": "indirect", "least_direct_gap_eV": 0.35}, "ground_state": {"method": "r²SCAN+rVV10", "program": "dft", "energy_above_hull_meV_per_atom": 158, "band_gap_eV": 0.37, "magnetic_order": "antiferromagnetic"}, "notes_on_the_results": {"notes": ["The remaining notes are on the crystal's structure and ground state.", "Another structure of this formula, one built by analogy in space group P-1, lies 151 meV per atom below the crystal.", "In its magnetic order, a distortion strains the crystal by up to 0.3% and shifts atoms by up to 0.04 Å, which is averaged out in the structure that is given."]}, "run_times": {"this_property": ["HSE06 single point with band energies (20 atoms, 18 k-points, bands at 8 k-points, spin-polarised): 86 s on 16 vCPUs (AMD EPYC).", "PBEsol+U single point, 6 runs (20 atoms, 8 k-points, spin-polarised): 11 to 19 s each on 4 vCPUs, summing to 79 s.", "PBEsol+U search for the lowest filling of the orbitals (20 atoms, 8 k-points, spin-polarised, light settings): 4.8 min on 4 vCPUs (Intel Xeon Platinum 8259CL).", "HSE06 single point (20 atoms, 18 k-points, spin-polarised): 9.6 min on 16 vCPUs (AMD EPYC).", "Together these used 3.4 vCPU-hours."]}}